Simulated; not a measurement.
{"material": "amorphous SiO₂/largely crystalline HfO₂ with an oxide layer of 75% Tm and 25% Po", "family": "dipole layers between amorphous silica and largely crystalline hafnia", "design": {"dopant": "Po", "codopant": "Tm", "share": 75}, "added_cations_1e14_per_cm2": {"Po": 1.81, "Tm": 5.44}, "method": "Learned potentials made this structure. NEP89 quenched the two films, and PET-MAD relaxed them, and then, with every mass set to 25 u, melted the middle of the stack at 5000 K, held it at 3200 K for 4.5 ps, cooled it to 1400 K in 9 ps and then to 100 K, and relaxed it. r²SCAN in our DFT code at 500 eV (PAW, Γ point, dipole correction) then relaxed it for up to 12 steps, towards 0.12 eV/Å. Atoms tagged 0 stayed where the potentials put them, and those tagged 2 moved as one body. The undoped stacks' and crystalline oxides' values were calculated beforehand in our DFT code, with the same PAW files. A threshold shift is the vacuum step of a blank, which is the same stack with a layer of HfO₂, less this stack's. The learned potential is poor for open 4f shells, so it melted Lu in place of Tm, and only the DFT relaxation tells the two apart. There Tm is trivalent, with its 4f electrons held in the core, so their levels are left out of the gap.", "check_against_measurements": "This method missed its check: for six elements, differences between mean shifts were 0.32 V off, where 0.25 was allowed and predicting no change gives 0.44. That supports a large change's direction, and not its size. The other quantities are unchecked. No measured shift was compared for Po. No measured shift was compared for Tm.", "limits": "There is no silicon channel, gate metal or fixed charge, and the layer was put at the interface by hand. The potentials have no explicit long-range electrostatics. PET-MAD's energies favour large dipoles more than r²SCAN's do, so it probably exaggerates differences between layers. The slab's free faces can set its gap. The melt's height is fixed by an assumed volume for each oxide, which the added thickness mostly repeats.", "note": "This is one small glass. Its step scatters from glass to glass by 0.6 to 1.2 V, depending on the layer, so only the mean of many is a prediction. A state's shares are as our DFT code divides it among the atoms, and another division would give other shares.", "caution": "Some of these results are doubtful; see the notes after them.", "zero_of_the_shifts": "The blank only adds HfO₂ to HfO₂, which should shift nothing, yet its vacuum step lies 0.26 ± 0.05 V from that of the stack with no layer, for an unknown cause. So the zero of these shifts is unsure by about that much, and those from the blank were mostly more negative than the measured ones.", "threshold_shift_of_all_cells_V": {"mean": -0.529, "standard_error": 0.073, "cells": 125, "mean_from_the_stack_with_no_layer": -0.262}, "r2SCAN": {"vacuum_step_hafnia_less_silica_eV": -0.767, "slab_gap_eV": 2.737, "highest_filled_state_shares": {"O": 0.95, "Si": 0.0, "Hf": 0.05, "Po": 0.0, "Tm": 0.0}, "lowest_empty_state_shares": {"O": 0.48, "Si": 0.02, "Hf": 0.03, "Po": 0.45, "Tm": 0.01}, "threshold_shift_V": -0.878, "largest_force_left_eV_per_angstrom": 0.241, "dopants": {"Po": {"effective_coordination_number": 3.91, "oxygen_bond_angstrom": 2.114, "share_of_its_oxygens_on_Si": 0.33, "share_of_its_oxygens_on_Hf": 0.67}, "Tm": {"effective_coordination_number": 5.49, "oxygen_bond_angstrom": 2.207, "share_of_its_oxygens_on_Si": 0.38, "share_of_its_oxygens_on_Hf": 0.62}}, "Si_O_Si_bridges": 43, "oxygens_on_one_Si": 10, "O_O_bonds": 0}, "structure_from_the_learned_potentials": {"cell_angstrom": [10.5, 10.5, 29.0], "elements": "O Si Si O O Si Si O O Si O O Si O O O O O Si O O O O O O O O O Si O O Si O O O Si Si O O O Si O O O Si O O Si O O Si Si Si O Si O O O O Si O O Si Si Si O Si Si O O O O O O Hf O Hf Hf O O O O Hf Hf O Hf O O O O O O Hf Hf O O Hf Hf O O Hf O O Hf Hf O O O O Hf Hf O O Hf O O Hf O O O O O Hf O O Hf O Hf O Hf O O O O Hf O O O Hf O O O O Hf O O O O O O O Po Po O Tm Tm O Tm O Tm Tm O O Tm O", "tags": "011101000001011010001111010101010000000011110111101000111001010111011001112211222121221112221211221122122221111211211122121212111222221211221121111111111111111111111", "positions_angstrom": [[0.079, 10.281, 7.841], [7.929, 3.299, 12.061], [8.034, 5.756, 10.61], [0.783, 3.656, 9.995], [1.404, 2.57, 7.637], [6.837, 3.314, 9.299], [5.028, 10.358, 7.205], [2.867, 2.865, 5.527], [10.083, 4.404, 7.86], [9.795, 4.608, 6.249], [2.537, 8.238, 8.609], [7.536, 2.589, 10.634], [1.362, 2.436, 6.015], [8.639, 8.576, 11.979], [4.422, 0.547, 11.023], [9.0, 10.304, 5.682], [7.149, 7.123, 10.417], [5.268, 10.115, 8.784], [1.043, 3.939, 8.437], [8.203, 4.44, 5.898], [8.51, 9.225, 9.355], [10.416, 3.668, 14.867], [2.024, 4.09, 12.298], [0.418, 8.843, 10.368], [4.459, 1.349, 6.901], [10.016, 8.81, 14.006], [0.972, 0.906, 5.625], [4.189, 8.365, 10.611], [0.024, 10.211, 6.203], [3.011, 6.709, 14.957], [4.045, 9.175, 6.672], [4.463, 2.21, 10.852], [6.815, 3.069, 7.681], [0.403, 8.743, 5.682], [2.076, 5.134, 8.042], [9.358, 0.05, 8.893], [3.682, 5.298, 8.264], [0.218, 3.483, 5.488], [10.279, 6.094, 5.799], [7.656, 1.917, 5.562], [3.481, 6.886, 10.812], [1.773, 6.594, 18.92], [9.297, 0.475, 12.794], [2.988, 2.55, 10.323], [0.621, 7.326, 6.422], [4.012, 5.67, 9.85], [9.507, 2.894, 12.12], [5.044, 9.72, 10.322], [6.489, 9.56, 11.013], [2.228, 7.192, 6.211], [8.754, 9.509, 13.329], [4.264, 2.882, 6.373], [7.805, 0.562, 6.427], [8.265, 0.832, 7.972], [10.022, 1.411, 11.675], [5.348, 2.805, 9.661], [7.428, 4.823, 9.401], [6.435, 10.212, 6.422], [4.238, 3.925, 7.63], [3.394, 7.632, 13.697], [4.31, 6.599, 7.51], [9.556, 6.186, 10.783], [3.308, 7.849, 7.22], [1.72, 3.045, 11.171], [1.111, 7.883, 9.323], [9.728, 0.956, 10.169], [7.058, 3.302, 6.11], [7.728, 8.61, 10.611], [1.84, 6.869, 10.559], [5.545, 3.432, 5.493], [0.199, 7.421, 8.007], [4.754, 2.816, 12.293], [9.573, 7.0, 19.83], [4.594, 0.21, 19.667], [4.184, 3.698, 21.986], [0.302, 3.7, 23.46], [6.659, 5.586, 16.474], [2.366, 6.8, 17.102], [5.599, 5.452, 21.503], [3.069, 5.447, 21.698], [2.744, 0.196, 23.508], [7.591, 9.145, 18.624], [6.847, 1.946, 23.086], [2.682, 3.413, 17.188], [8.321, 5.448, 21.698], [6.848, 8.946, 23.086], [3.781, 5.236, 17.636], [1.7, 1.591, 17.389], [4.428, 8.885, 14.096], [7.993, 7.196, 23.51], [5.552, 3.7, 23.458], [5.596, 1.95, 21.501], [0.695, 1.757, 19.327], [1.598, 8.945, 23.088], [9.709, 9.659, 17.085], [9.526, 2.12, 17.409], [1.598, 5.446, 23.089], [4.185, 7.198, 21.987], [2.421, 8.882, 17.134], [0.266, 6.12, 13.949], [1.598, 1.947, 23.086], [0.302, 0.2, 23.46], [7.421, 9.595, 14.192], [9.435, 3.697, 21.986], [9.434, 7.199, 21.986], [0.302, 7.202, 23.462], [0.347, 1.951, 21.503], [9.508, 5.285, 17.85], [1.436, 4.997, 16.428], [9.968, 5.588, 15.692], [5.019, 5.531, 19.199], [3.07, 8.946, 21.698], [8.24, 6.706, 16.003], [8.406, 3.566, 18.291], [7.994, 0.196, 23.509], [4.404, 3.701, 19.893], [3.102, 0.172, 17.914], [7.275, 1.906, 18.92], [2.743, 7.194, 23.511], [3.07, 1.949, 21.697], [3.232, 3.351, 15.24], [8.32, 8.948, 21.698], [5.981, 10.144, 15.51], [2.744, 3.696, 23.512], [8.104, 3.956, 16.09], [9.434, 0.198, 21.985], [2.026, 0.358, 19.549], [5.369, 2.037, 19.357], [9.606, 0.534, 19.707], [4.183, 0.198, 21.985], [5.552, 0.202, 23.459], [0.349, 5.452, 21.504], [8.32, 1.948, 21.696], [5.551, 7.201, 23.462], [8.45, 0.34, 18.084], [0.348, 8.951, 21.502], [3.72, 6.626, 12.432], [6.054, 6.881, 17.927], [6.849, 5.446, 23.088], [5.599, 8.95, 21.503], [4.338, 7.235, 19.881], [9.56, 3.632, 19.884], [7.994, 3.696, 23.511], [0.356, 5.408, 19.46], [5.605, 5.063, 15.008], [2.032, 0.299, 15.045], [4.216, 2.042, 17.699], [7.284, 0.879, 16.329], [1.127, 1.613, 11.841], [7.365, 2.786, 13.538], [7.63, 4.882, 11.968], [3.167, 0.088, 13.466], [8.945, 2.311, 15.135], [2.133, 8.574, 13.197], [5.6, 8.791, 19.152], [0.16, 7.436, 12.118], [6.544, 4.389, 18.239], [1.987, 4.766, 14.206], [0.372, 7.259, 16.557], [5.166, 3.146, 14.262], [9.042, 7.698, 17.926], [4.84, 0.957, 14.601], [1.509, 3.662, 18.966], [0.7, 9.229, 15.72], [5.0, 9.728, 17.208]]}, "structure_after_r2SCAN": {"cell_angstrom": [10.5, 10.5, 29.0], "elements": "O Si Si O O Si Si O O Si O O Si O O O O O Si O O O O O O O O O Si O O Si O O O Si Si O O O Si O O O Si O O Si O O Si Si Si O Si O O O O Si O O Si Si Si O Si Si O O O O O O Hf O Hf Hf O O O O Hf Hf O Hf O O O O O O Hf Hf O O Hf Hf O O Hf O O Hf Hf O O O O Hf Hf O O Hf O O Hf O O O O O Hf O O Hf O Hf O Hf O O O O Hf O O O Hf O O O O Hf O O O O O O O Po Po O Tm Tm O Tm O Tm Tm O O Tm O", "tags": "011101000001011010001111010101010000000011110111101000111001010111011001112211222121221112221211221122122221111211211122121212111222221211221121111111111111111111111", "positions_angstrom": [[0.079, 10.281, 7.841], [8.029, 3.273, 11.921], [8.054, 5.784, 10.534], [0.783, 3.652, 9.992], [1.404, 2.57, 7.637], [6.868, 3.362, 9.263], [5.028, 10.358, 7.205], [2.867, 2.865, 5.527], [10.083, 4.404, 7.86], [9.795, 4.608, 6.249], [2.537, 8.238, 8.609], [7.677, 2.599, 10.477], [1.362, 2.436, 6.015], [8.685, 8.579, 11.879], [4.438, 0.585, 11.017], [9.0, 10.304, 5.682], [7.127, 7.13, 10.405], [5.268, 10.115, 8.784], [1.043, 3.939, 8.437], [8.203, 4.44, 5.898], [8.498, 9.215, 9.303], [10.069, 3.77, 14.752], [2.059, 4.094, 12.292], [0.439, 8.901, 10.315], [4.459, 1.349, 6.901], [10.051, 8.648, 13.911], [0.972, 0.906, 5.625], [4.194, 8.39, 10.605], [0.024, 10.211, 6.203], [3.11, 7.15, 14.92], [4.045, 9.175, 6.672], [4.469, 2.256, 10.859], [6.815, 3.069, 7.681], [0.403, 8.743, 5.682], [2.076, 5.134, 8.042], [9.358, 0.05, 8.893], [3.682, 5.298, 8.264], [0.218, 3.483, 5.488], [10.279, 6.094, 5.799], [7.656, 1.917, 5.562], [3.466, 6.926, 10.77], [1.834, 6.52, 18.804], [9.445, 0.401, 12.802], [3.013, 2.597, 10.282], [0.621, 7.326, 6.422], [4.011, 5.689, 9.853], [9.584, 2.838, 12.076], [5.049, 9.748, 10.324], [6.502, 9.581, 10.994], [2.228, 7.192, 6.211], [8.825, 9.435, 13.262], [4.264, 2.882, 6.373], [7.805, 0.562, 6.427], [8.265, 0.832, 7.972], [10.113, 1.358, 11.662], [5.398, 2.902, 9.736], [7.423, 4.881, 9.324], [6.435, 10.212, 6.422], [4.238, 3.925, 7.63], [3.41, 7.939, 13.559], [4.31, 6.599, 7.51], [9.567, 6.237, 10.681], [3.308, 7.849, 7.22], [1.747, 3.07, 11.159], [1.105, 7.91, 9.293], [9.766, 0.921, 10.169], [7.058, 3.302, 6.11], [7.718, 8.614, 10.564], [1.835, 6.888, 10.511], [5.545, 3.432, 5.493], [0.199, 7.421, 8.007], [4.688, 2.801, 12.34], [9.516, 7.006, 19.462], [4.637, 0.296, 19.344], [4.196, 3.759, 21.677], [0.314, 3.762, 23.151], [6.685, 5.52, 16.163], [2.454, 6.879, 17.049], [5.611, 5.514, 21.194], [3.082, 5.509, 21.389], [2.756, 0.258, 23.199], [7.635, 9.185, 18.464], [6.859, 2.008, 22.777], [2.76, 3.478, 16.964], [8.333, 5.509, 21.389], [6.86, 9.008, 22.777], [3.936, 5.345, 17.364], [1.732, 1.705, 17.148], [4.549, 9.114, 13.761], [8.005, 7.258, 23.201], [5.565, 3.762, 23.149], [5.608, 2.012, 21.192], [0.75, 1.842, 19.064], [1.611, 9.007, 22.779], [9.612, 9.607, 16.707], [9.516, 2.118, 17.097], [1.61, 5.508, 22.78], [4.197, 7.259, 21.678], [2.396, 8.911, 17.139], [0.688, 6.156, 13.711], [1.61, 2.008, 22.777], [0.314, 0.262, 23.15], [7.474, 9.493, 14.07], [9.447, 3.759, 21.677], [9.446, 7.261, 21.677], [0.314, 7.264, 23.153], [0.36, 2.013, 21.194], [9.468, 5.188, 17.445], [1.64, 5.071, 16.089], [10.205, 5.67, 15.353], [5.141, 5.568, 18.974], [3.083, 9.008, 21.389], [8.292, 6.487, 15.526], [8.381, 3.528, 18.008], [8.006, 0.258, 23.2], [4.39, 3.769, 19.588], [3.125, 0.248, 17.642], [7.316, 1.854, 18.665], [2.755, 7.256, 23.202], [3.082, 2.011, 21.388], [3.356, 3.335, 15.027], [8.332, 9.01, 21.389], [5.996, 10.089, 15.308], [2.756, 3.758, 23.203], [7.494, 3.551, 15.875], [9.446, 0.26, 21.676], [2.087, 0.463, 19.292], [5.423, 2.126, 19.061], [9.693, 0.573, 19.409], [4.195, 0.26, 21.676], [5.564, 0.263, 23.15], [0.361, 5.514, 21.195], [8.332, 2.01, 21.387], [5.564, 7.262, 23.152], [8.513, 0.308, 17.849], [0.36, 9.012, 21.193], [3.627, 6.714, 12.428], [6.429, 6.865, 17.712], [6.861, 5.508, 22.779], [5.611, 9.012, 21.194], [4.386, 7.293, 19.527], [9.557, 3.662, 19.583], [8.006, 3.758, 23.202], [0.286, 5.436, 19.147], [5.438, 5.25, 14.746], [2.331, 0.21, 15.175], [4.3, 2.102, 17.39], [7.295, 0.803, 16.115], [1.212, 1.6, 11.808], [7.373, 2.68, 13.296], [7.715, 4.857, 11.873], [3.233, 0.372, 13.449], [8.83, 2.239, 14.981], [2.168, 8.859, 13.038], [5.639, 8.875, 18.919], [0.207, 7.46, 12.029], [6.548, 4.336, 18.078], [2.606, 5.082, 14.007], [0.428, 7.269, 16.478], [5.404, 3.154, 14.264], [8.822, 7.609, 17.585], [4.948, 1.03, 14.496], [1.516, 3.746, 18.674], [0.802, 9.175, 15.583], [4.99, 9.646, 16.94]]}, "notes_on_the_results": {"known_limit": "Where our DFT code holds a lanthanide's 4f shell in the core, it uses pslibrary's PAW files with an added f projector. That projector was set by agreement with VASP, so a repeat in VASP isn't wholly independent. "}, "run_times": ["melt and quench of 2 cells with the learned potential PET-MAD, 64 runs (165 atoms): 2,279 to 7,648 s each on 4 vCPUs (AMD EPYC, Intel Xeon).", "r²SCAN relaxation in our DFT code, 127 runs (165 atoms): 363 to 1,879 s each on 16 vCPUs (AMD EPYC, Intel Xeon).", "HSE06 single point in our DFT code, 4 runs (165 atoms): 775 to 1,304 s each on 16 vCPUs (AMD EPYC, Intel Xeon)."]}